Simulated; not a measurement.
{"formula": "CsKCu2I4", "space_group": "I222", "property": "spin–orbit splittings at the band edges", "method": {"name": "r²SCAN with spin–orbit coupling", "program": "dft", "known_error": "In our tests on 11 semiconductors with no atom heavier than tellurium, r²SCAN's split-off energies were typically 5% under the measured ones (in Carrier and Wei, arXiv:cond-mat/0403409), while its gaps are usually too narrow, and its spin splittings have had only one test against measurement (Sakano et al., arXiv:1205.3005)."}, "notes": ["The bands, and so the gap, were made self-consistent with spin–orbit coupling, with no atom moved.", "Coordinates of k are in the reciprocal axes of the conventional cell.", "The remaining notes are on the crystal's structure and ground state.", "r²SCAN binds monovalent Cu in halides too weakly against divalent Cu and the metal, by 0.3 to 0.5 eV for each Cu atom in our tests against measurement. So it makes the real CuCl, CuBr and CuI unstable, and halides with less Cu too stable.", "r²SCAN+rVV10 puts Cu's and Ag's filled d levels too high, so such a compound's gap is typically 1 to 2 eV too narrow, and can close."], "structure": {"cell": {"a": 8.345, "b": 8.802, "c": 8.72}, "sites": [["Cs", "2a", 0, 0, 0], ["K", "2c", 0, 0, 0.5], ["Cu", "4j", 0, 0.5, 0.1453], ["I", "8k", 0.2061, 0.3149, 0.7913]], "relaxed_in": "r²SCAN+rVV10", "starting_structure": "a calculated one from the Alexandria database"}, "values": {"r²SCAN_gap_without_the_coupling_eV": 2.73, "r²SCAN_gap_with_the_coupling_eV": 2.68, "valence_top_at": "near k = (0.75, 0, 0)", "conduction_bottom_at": "Γ", "valence_spin_splitting_meV": 98, "valence_spin_splitting_coefficient_α_eV_Å": 0.31, "conduction_spin_splitting_meV": 0, "conduction_spin_splitting_coefficient_α_eV_Å": 0.1}, "ground_state": {"method": "r²SCAN+rVV10", "program": "dft", "energy_above_hull_meV_per_atom": 95, "magnetic_order": "none"}, "notes_on_the_results": {"notes": ["Without the coupling, neither edge is a threefold level that lies clear of the other bands, so no split-off energy is given.", "Spins at the valence edge: the band's two branches lie 98 meV apart. The edge lies 0.188 Å⁻¹ from the zone-boundary point k = (0, 1, 0), where time reversal makes them meet, and 33 meV higher than the band there. Near that point they part by 2αk, with a linear coefficient α of 0.31 eV Å along [1 0 0], 0.24 along [0 1 0], and next to nothing at right angles to both. The spins turn the opposite way to k as k goes round the point, in Dresselhaus's pattern. Their component along any one axis makes up at most 65% of their squared length, with each direction of k weighted by its splitting squared. Rashba's pattern makes up 0% of the spins' squared length, with the same weights.", "Spins at the conduction edge: the band's two branches lie within 1 meV of each other. Near Γ they part by 2αk, with a linear coefficient α of 0.10 eV Å along [1 0 0], 0.07 along [0 1 0], and under 0.05 at right angles to both. The spins point towards the point or away from it, in a radial pattern, one way where k lies along [1 0 0] and the other way where it lies across that. Their component along any one axis makes up at most 62% of their squared length, with each direction of k weighted by its splitting squared. Rashba's pattern makes up 0% of the spins' squared length, with the same weights."]}, "run_times": {"this_property": ["r²SCAN single point, 2 runs (8 atoms): 19 s (3×3×3 k-mesh) and 38 s (108 k-points) on 4 vCPUs (Intel Xeon).", "r²SCAN single point with band energies, 2 runs (8 atoms, 3×3×3 k-mesh): 18 s (bands at 8 k-points) and 25 s (bands at 54 k-points) on 4 vCPUs (Intel Xeon).", "r²SCAN+SOC single point with band energies (8 atoms, 3×3×3 k-mesh, with a search for the band edges over many further k-points): 43 s on 16 vCPUs (Intel Xeon).", "Together these used 18 vCPU-minutes."]}}